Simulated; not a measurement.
{"formula": "PuH3", "space_group": "P6_3/mmc", "property": "lattice thermal conductivity", "of": {"temperature_K": 300}, "method": {"name": "harmonic phonons by finite displacements in r²SCAN", "program": "Our DFT code for the forces and phonopy 4.13 for the interpolation, with our own scripts for the force constants and sums", "known_error": "In our tests of r²SCAN, 11 of 136 crystals with a measured structure had an imaginary mode, and in 7 crystals whose lowest mode was at 20i to 73i cm⁻¹, VASP's lay within 9 cm⁻¹ of it."}, "notes": ["The vibrations are calculated without spin–orbit coupling, which can shift them with such heavy atoms.", "We haven't tested the vibrations of any compound of Np, Pu, Am or Cm against measurement.", "The remaining notes are on the crystal's structure and ground state.", "A partly filled 5f shell has several states in r²SCAN, and a calculation can end in one that is up to 0.1 eV per atom above the lowest, with another gap and another ranking of the magnetic orders.", "r²SCAN puts the filled 5f levels of plutonium too high and the empty ones too low, so the real gap may be much wider than r²SCAN's.", "With spin–orbit coupling a gap in r²SCAN is usually too narrow, so it needn't be nearer the real one than the gap without.", "r²SCAN can choose the wrong magnetic order, or give one to a crystal that really has none."], "caution": "Some of these results are doubtful; see the notes after them.", "structure": {"cell": {"a": 3.752, "c": 6.714}, "sites": [["Pu", "2c", "1/3", "2/3", 0.25], ["H", "2b", 0, 0, 0.25], ["H", "4f", "1/3", "2/3", 0.5922]], "relaxed_in": "r²SCAN", "starting_structure": "a calculated one from the Materials Project"}, "values": {"conductivity_W_per_m_K": null}, "ground_state": {"method": "r²SCAN", "program": "our DFT code", "energy_above_hull_meV_per_atom": 0, "magnetic_order": "antiferromagnetic"}, "notes_on_the_results": {"notes": ["No conductivity was calculated, since the Boltzmann equation needs every phonon to be real.", "There are imaginary modes at 1 of the 9 wavevectors that were calculated. The lowest calculated mode is 150i cm⁻¹ at K. It has 100% of its kinetic energy on H, and moves the atoms mostly along c. H moves furthest. So the crystal would distort at 0 K, unless zero-point motion prevents it. Heat can make such a structure stable, which harmonic phonons can't show.", "The remaining notes are on the crystal's structure and ground state.", "The ground state's moments on plutonium are the spins alone, without the orbital moments that spin–orbit coupling brings. The real moments on plutonium, and their order, may be quite different, or they may vanish."]}, "run_times": {"this_property": ["Our DFT code, r²SCAN single point, 2 runs (8 atoms, spin-polarised): 46 s (882 k-points) and 49 s (864 k-points) on 4 vCPUs (AMD EPYC).", "Our DFT code, r²SCAN single point, 35 runs (spin-polarised): from 48 s (8 atoms, 864 k-points) to 4.7 min (32 atoms, 216 k-points) on 16 vCPUs (AMD EPYC), summing to 95 min.", "Our DFT code, PBEsol+U single point, 5 runs (8 atoms, spin-polarised): from 4 s (75 k-points, light settings) to 19 s (600 k-points) on 4 vCPUs (AMD EPYC), summing to 44 s.", "Our DFT code, PBEsol+U search for the lowest filling of the orbitals, 2 runs (8 atoms, 48 k-points, spin-polarised, light settings): 4 s each on 4 vCPUs (AMD EPYC).", "Our DFT code, PBEsol+U relaxation (8 atoms, 320 k-points, spin-polarised, 4 steps): 30 s on 4 vCPUs (AMD EPYC).", "Our DFT code, PBEsol+U single point with band energies, 2 runs (8 atoms, 600 k-points, spin-polarised): 18 s (bands at 12 k-points) and 27 s (bands at 129 k-points) on 4 vCPUs (AMD EPYC).", "Our DFT code, PBEsol+U DFPT permittivity and Born charges with their ground state (8 atoms, 320 k-points, 600-point k-mesh for the field's response in a reduced basis, 2,048-point k-mesh for the sum of the electric susceptibility, spin-polarised): 76 s on 16 vCPUs (AMD EPYC).", "phonopy, phonon spectrum and thermal properties from given force constants (8 atoms): 3 s on 4 vCPUs (AMD EPYC).", "phonopy, phonon density of states from given force constants (8 atoms): 3 s on 4 vCPUs (AMD EPYC).", "Together these used 26 vCPU-hours."]}}